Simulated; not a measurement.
{"formula": "FeCo6Ni", "space_group": "Amm2", "property": "relaxed structure and formation energy", "method": {"name": "r²SCAN", "program": "dft", "known_error": "On magnetic metals in our tests, it missed measured formation enthalpies by 0.08 eV per atom and volumes by 2% on average. Its competing phases and elements may have used any of our builds. Put on one zero, their energies agreed within 0.13 meV per atom in nine of ten, but about one magnetic run in fifty ended in another state."}, "notes": ["A learned potential took the relaxation's first steps, and DFT finished it. No distortion of lower symmetry was looked for, except any that an order of spins or orbitals brings, so the crystal may be unstable against one.", "The hull is built from a list of measured and predicted phases of these elements, in the same method. Most of those were relaxed by a learned potential and then loosely by DFT, which in a few left the potential's cell as it was.", "In our tests the cohesive energies of 22 transition metals missed by 0.4 eV per atom on average, and a compound carries its elements' errors in proportion.", "The states at the Fermi level are averaged over about 0.1 eV.", "A label such as Co1 counts that element's sites, in the structure's order.", "The formation energy is relative to ferromagnetic bcc Fe, ferromagnetic fcc Co (lower in r²SCAN than its usual form) and ferromagnetic fcc Ni.", "Our list of phases has no other structure of this formula, so none was compared.", "r²SCAN puts the magnetic metals Cr, Fe and Co too low in energy beside many of their compounds, so one that has been made can seem unstable, most of all where that element is among its competing phases. In our tests, the formation energies of CoSb, Co₂P, Zr₂Co, HfCo₂, FeGe, FeSi and Cr₃Si lay about 0.1 to 0.2 eV per atom above measured ones, but those of Pt's alloys with Cr or Fe (CrPt₃, FePt, FePt₃ and Fe₃Pt) lay about as far below.", "r²SCAN can give a metal moments that are too large, or that the real one lacks, and can choose the wrong order."], "structure": {"cell": {"a": 4.067, "b": 4.902, "c": 8.666}, "sites": [["Fe", "2a", 0, 0, 0], ["Co", "2a", 0, 0, 0.5044], ["Co", "2b", 0.5, 0, 0.3461], ["Co", "4d", 0, 0.2471, 0.2533], ["Co", "4e", 0.5, 0.2516, 0.5967], ["Ni", "2b", 0.5, 0, 0.8407]], "relaxed_in": "r²SCAN", "before_relaxation": {"source": "a calculated one from the Alexandria database", "space_group": "Amm2", "cell": {"a": 4.06, "b": 5.003, "c": 8.686}, "sites": [["Fe", "2a", 0, 0, 0], ["Co", "2a", 0, 0, 0.4995], ["Co", "2b", 0.5, 0, 0.3339], ["Co", "4d", 0, 0.2487, 0.2494], ["Co", "4e", 0.5, 0.2494, 0.5861], ["Ni", "2b", 0.5, 0, 0.8335]]}}, "values": {"formation_energy_eV_per_atom": 0.016, "energy_above_hull_meV_per_atom": 82, "cohesive_energy_eV_per_atom": 4.69, "band_gap_eV": 0.0, "states_at_fermi_level_per_eV_per_atom": 0.79, "unenhanced_sommerfeld_coefficient_mJ_per_K2_per_mol_of_atoms": 1.86, "density_g_per_cm3": 9.0, "volume_Å3_per_atom": 10.8, "magnetic_order": "ferromagnetic", "kind_of_order_is_decided_in_this_method": true, "net_moment_μB_per_formula_unit": 14.07, "dimensions_of_bonding": 3, "is_polar": true, "nearest_neighbours_Å": {"Co–Co": 2.42, "Co–Ni": 2.45, "Fe–Co": 2.45}, "neighbours": {"Fe": "10 Co (2 at 2.45, 2 at 2.47 and 6 at 2.51 Å) and 2 Ni at 2.46 Å [anticuboctahedron]", "Co1": "2 Fe at 2.45 Å and 10 Co (2 at 2.45, 4 at 2.49 and 4 at 2.51 Å) [anticuboctahedron]", "Co2": "2 Ni at 2.45 Å and 10 Co (2 at 2.45, 2 at 2.48 and 6 at 2.50 Å) [anticuboctahedron]", "Co3": "8 Co at 2.42 to 2.50 Å, 2 Fe at 2.47 and 2.51 Å and 2 Ni at 2.50 Å [anticuboctahedron]", "Co4": "8 Co at 2.44 to 2.51 Å, 2 Ni at 2.45 and 2.53 Å and 2 Fe at 2.51 Å [anticuboctahedron]", "Ni": "10 Co (4 at 2.45, 4 at 2.50 and 2 at 2.53 Å) and 2 Fe at 2.46 Å [anticuboctahedron]"}, "lowest_mixture_of_other_formulas": [{"formula": "Co3Ni", "space_group": "P6_3/mmc", "share_of_atoms": 0.5, "formation_energy_eV_per_atom": -0.021, "structure_is_from": "the Materials Project"}, {"formula": "Fe3Co4", "space_group": "I4/mmm", "share_of_atoms": 0.292, "formation_energy_eV_per_atom": -0.189, "structure_is_from": "Alexandria"}, {"formula": "Co", "share_of_atoms": 0.208}], "energy_above_that_mixture_meV_per_atom": 82}, "notes_on_the_results": {"notes": ["The relaxed crystal is itself among the listed phases, one from Alexandria."]}, "run_times": {"relaxation_and_ground_state": ["The learned potential PET-OMat, first guess at the structure, which DFT may not use (8 atoms): 10 s on 4 vCPUs (AMD EPYC).", "r²SCAN single point, 20 runs (8 atoms): from 13 s (120 k-points, spin-polarised) to 70 s (504 k-points, spin-polarised, light settings) on 4 vCPUs (AMD EPYC), summing to 13 min.", "r²SCAN single point, 26 runs (spin-polarised): from 12 s (16 atoms, 252 k-points, light settings) to 34 s (16 atoms, 256 k-points, light settings) on 16 vCPUs (AMD EPYC), summing to 9.7 min.", "r²SCAN relaxation, 4 runs (spin-polarised): from 33 s (8 atoms, 504 k-points, 11 steps) to 51 s (16 atoms, 252 k-points, 8 steps) on 16 vCPUs (AMD EPYC), summing to 2.7 min.", "r²SCAN single point with band energies (8 atoms, 960 k-points, bands at 393 k-points, spin-polarised): 42 s on 16 vCPUs (AMD EPYC).", "Together these used 4.4 vCPU-hours."]}}